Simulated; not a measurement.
{"formula": "Zr2VAl", "space_group": "P4/mmm", "property": "magnetocrystalline anisotropy and orbital moments", "method": {"name": "r²SCAN with spin–orbit coupling, in the projected form, by second variation, summed by tetrahedra", "program": "dft", "known_error": "On 20 ferromagnetic metals in our tests, given their measured structures and orders, it had the measured easy direction for 16 and the anisotropy constant within a factor of two for 10, but another order can reverse its sign. r²SCAN has no unique form for spins that can tilt. On 60 random magnets with small cells, in the DFT code but with smearing, older PAW data and coarser k-meshes, the spin–orbit part in its multicollinear form, which we trust less, differed from the projected form's by a median of 21%, and had the other sign for 6. In the projected form, second variation came within 10% of self-consistent runs for 56 of the 58 of those that had both."}, "notes": ["The anisotropy field is 2K/M, the magnetic hardness is √(K/μ₀M²), and the bound on the energy product is for a coercivity as large as that field.", "The anisotropy is for 0 K, and includes the dipolar energy. We haven't tested the orbital moments against measurements.", "The remaining notes are on the crystal's structure and ground state.", "r²SCAN can give a metal moments that are too large, or that the real one lacks, and can choose the wrong order."], "structure": {"cell": {"a": 3.439, "c": 6.509}, "sites": [["Zr", "2g", 0, 0, 0.2441], ["V", "1c", 0.5, 0.5, 0], ["Al", "1d", 0.5, 0.5, 0.5]], "relaxed_in": "r²SCAN", "starting_structure": "a calculated one from the Alexandria database"}, "values": {"anisotropy_constant_MJ_per_m3": 0.07, "anisotropy_energy_meV_per_magnetic_atom": 0.034, "easy_axis": "c", "direction_is_clear_of_the_k_point_error": true, "anisotropy_field_T": 0.62, "magnetic_hardness_parameter": 1.04, "bound_on_the_energy_product_kJ_per_m3": 16, "spin_magnetisation_T": 0.29, "orbital_moments_μB": {"spins along c": {"Zr": -0.009, "V": -0.041}, "spins along a": {"Zr": -0.009, "V": -0.037}}}, "ground_state": {"method": "r²SCAN", "program": "dft", "energy_above_hull_meV_per_atom": null, "magnetic_order": "ferromagnetic"}, "notes_on_the_results": {"notes": ["Spin–orbit coupling is added to the collinear state by second variation. In r²SCAN the spin moments within atomic spheres are Zr −0.09, V 1.96 μB.", "The easy axis is c. Spins at right angles to it, along a, cost 0.0339 meV per magnetic atom more, so K = 0.070 MJ/m³, to within about 0.017 from the k-points and how they are summed.", "In meV per magnetic atom, the energy along a less that along c is made of +0.058 from spin–orbit coupling in second variation with smearing, −0.002 from removing the smearing and −0.022 from the dipolar fields between the atoms (without a sample's shape). Half the change in each element's spin–orbit energy is Zr +0.094, V −0.036, Al +0.002. That splits what two elements cause together equally between them, and would add up to the first part if second order were exact.", "Orbital moments are means over a site's atoms, projected on orthogonalised (Löwdin) atomic orbitals, in second variation, and positive where parallel to the atom's spin.", "The dipolar part is summed over the spin density of the run without spin–orbit coupling. It leaves out each atom's field on itself, taking an atom to be all the points that lie nearest to it.", "In its projected form, r²SCAN sees the spin density only along the direction that is being tested, so a tilt of the spins away from that direction has no exchange field.", "The finest k-mesh has 3,888 points. The directions' energies are summed on it by tetrahedra, which have no smearing but converge more slowly with the k-mesh. The density, the spin and orbital moments and the elements' shares have a Gaussian smearing of 0.1 eV. The PAW data and the cutoff, of 429 eV, are the defaults of the DFT code.", "The remaining notes are on the crystal's structure and ground state.", "The energy above the hull isn't given."]}, "run_times": {"this_property": ["r²SCAN single point (4 atoms, 486 k-points, spin-polarised): 12 s on 4 vCPUs (Intel Xeon).", "NumPy and SciPy, dipolar sum over the spin density: 2 s on 4 vCPUs (Intel Xeon).", "r²SCAN single point with force-theorem magnetic anisotropy, continued from the converged state (4 atoms, 486 k-points, 3,888-point k-mesh for the non-self-consistent bands, spin-polarised): 72 s on 4 vCPUs (Intel Xeon).", "Together these used 5.7 vCPU-minutes."]}}